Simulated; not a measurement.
{"formula": "La2Pt4Ge3Si", "space_group": "P-4m2", "property": "relaxed structure and formation energy", "method": {"name": "r²SCAN", "program": "our DFT code", "known_error": "On alloys and other crystals with few anions or none in our tests, it missed measured formation enthalpies by 0.05 eV per atom and volumes by 1.5% on average. Its competing phases and elements may have used any of our builds. Put on one zero, their energies agreed within 0.13 meV per atom in nine of ten, but about one magnetic run in fifty ended in another state."}, "notes": ["A learned potential took the relaxation's first steps, and DFT finished it. No distortion of lower symmetry was looked for, except any that an order of spins or orbitals brings, so the crystal may be unstable against one.", "The values with spin–orbit coupling rest on a further run, with no atom moved. All the others leave it out. In our tests on six compounds, our DFT code and VASP differed by 0.01 eV per atom on average in the coupling's effect on the formation energy.", "The hull is built from a list of measured and predicted phases of these elements, in the same method. Most of those were relaxed by a learned potential and then loosely by DFT, which in a few left the potential's cell as it was.", "In our tests the cohesive energies of 22 transition metals missed by 0.4 eV per atom on average, and a compound carries its elements' errors in proportion.", "The states at the Fermi level are averaged over about 0.1 eV.", "A label such as Pt1 counts that element's sites, in the structure's order.", "The formation energy is relative to double hcp La, fcc Pt, diamond Ge and diamond Si.", "Our list of phases has no other structure of this formula, so none was compared."], "structure": {"cell": {"a": 4.392, "c": 9.944}, "sites": [["La", "2g", 0, 0.5, 0.256], ["Pt", "1a", 0, 0, 0], ["Pt", "1b", 0.5, 0.5, 0], ["Pt", "2g", 0, 0.5, 0.616], ["Ge", "1c", 0.5, 0.5, 0.5], ["Ge", "2g", 0, 0.5, 0.8694], ["Si", "1d", 0, 0, 0.5]], "relaxed_in": "r²SCAN", "before_relaxation": {"source": "a calculated one from the Alexandria database", "space_group": "P-4m2", "cell": {"a": 4.417, "c": 9.989}, "sites": [["La", "2g", 0, 0.5, 0.2546], ["Pt", "1a", 0, 0, 0], ["Pt", "1b", 0.5, 0.5, 0], ["Pt", "2g", 0, 0.5, 0.6166], ["Ge", "1c", 0.5, 0.5, 0.5], ["Ge", "2g", 0, 0.5, 0.8689], ["Si", "1d", 0, 0, 0.5]]}}, "values": {"formation_energy_eV_per_atom": -1.066, "energy_above_hull_meV_per_atom": 15, "cohesive_energy_eV_per_atom": 5.76, "band_gap_eV": 0.0, "states_at_fermi_level_per_eV_per_atom": 0.52, "unenhanced_sommerfeld_coefficient_mJ_per_K2_per_mol_of_atoms": 1.22, "density_g_per_cm3": 11.29, "volume_Å3_per_atom": 19.18, "magnetic_order": "none", "formation_energy_with_spin_orbit_eV_per_atom": -1.051, "band_gap_with_spin_orbit_eV": 0.0, "states_at_fermi_level_with_spin_orbit_per_eV_per_atom": 0.51, "dimensions_of_bonding": 3, "is_polar": false, "nearest_neighbours_Å": {"Pt–Ge": 2.48, "Pt–Si": 2.48, "La–Ge": 3.27}, "neighbours": {"La": "6 Ge (2 at 3.27 and 4 at 3.35 Å), 2 Si at 3.27 Å and 9 Pt (8 at 3.36 and 1 at 3.58 Å) [1 more Ge at 3.84 Å]", "Pt1 and Pt2": "4 Ge at 2.55 Å, 4 Pt at 3.11 Å and 4 La at 3.36 Å", "Pt3": "3 Ge (2 at 2.48 and 1 at 2.52 Å), 2 Si at 2.48 Å and 5 La (4 at 3.36 and 1 at 3.58 Å)", "Ge1": "4 Pt at 2.48 Å, 4 Si at 3.11 Å and 4 La at 3.27 Å", "Ge2": "5 Pt (1 at 2.52 and 4 at 2.55 Å) and 4 La at 3.35 Å [1 more La at 3.84 Å]", "Si": "4 Pt at 2.48 Å, 4 Ge at 3.11 Å and 4 La at 3.27 Å"}, "lowest_mixture_of_other_formulas": [{"formula": "LaPt2Ge2", "space_group": "P2_1/c", "share_of_atoms": 0.5, "formation_energy_eV_per_atom": -1.045, "structure_is_from": "the Materials Project"}, {"formula": "LaPt2GeSi", "space_group": "P4/nmm", "share_of_atoms": 0.5, "formation_energy_eV_per_atom": -1.117, "structure_is_from": "OQMD"}], "energy_above_that_mixture_meV_per_atom": 15}, "notes_on_the_results": {"notes": ["No lower state came from starting with parallel or opposed spins."]}, "run_times": {"relaxation_and_ground_state": ["The learned potential PET-MAD, first guess at the structure, which DFT may not use (10 atoms): 8 s on 4 vCPUs (Intel Xeon).", "Our DFT code, r²SCAN single point, 9 runs (10 atoms): from 16 s (192 k-points, light settings) to 34 s (486 k-points) on 4 vCPUs (AMD EPYC), summing to 3.8 min.", "Our DFT code, r²SCAN single point, 3 runs (20 atoms, spin-polarised, light settings): from 17 s (98 k-points) to 32 s (128 k-points) on 16 vCPUs (AMD EPYC), summing to 69 s.", "Our DFT code, r²SCAN relaxation (10 atoms, 196 k-points, 5 steps): 24 s on 4 vCPUs (AMD EPYC).", "Our DFT code, r²SCAN single point with band energies (10 atoms, 256 k-points, bands at 126 k-points): 16 s on 16 vCPUs (AMD EPYC).", "Our DFT code, r²SCAN single point with density of states (10 atoms, 147 k-points, 1,176-point k-mesh for the density of states): 14 s on 16 vCPUs (AMD EPYC).", "Our DFT code, r²SCAN+SOC single point with density of states (10 atoms, 147 k-points, 1,176-point k-mesh for the density of states): 37 s on 16 vCPUs (AMD EPYC).", "Together these used 54 vCPU-minutes."]}}